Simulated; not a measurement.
{"formula": "NaAgHfCl6", "space_group": "P-31c", "property": "spin–orbit splittings at the band edges", "method": {"name": "r²SCAN with spin–orbit coupling", "program": "dft", "known_error": "In our tests on 11 semiconductors with no atom heavier than tellurium, r²SCAN's split-off energies were typically 5% under the measured ones (in Carrier and Wei, arXiv:cond-mat/0403409), while its gaps are usually too narrow, and its spin splittings have had only one test against measurement (Sakano et al., arXiv:1205.3005)."}, "notes": ["The bands, and so the gap, were made self-consistent with spin–orbit coupling, with no atom moved.", "The crystal has an inversion, which with time reversal keeps every level twofold, so no band's spins are split.", "Coordinates of k are in the reciprocal axes of the conventional cell.", "The remaining notes are on the crystal's structure and ground state.", "r²SCAN+rVV10 puts Cu's and Ag's filled d levels too high, so such a compound's gap is typically 1 to 2 eV too narrow, and can close."], "structure": {"cell": {"a": 6.642, "c": 11.801}, "sites": [["Na", "2b", 0, 0, 0], ["Ag", "2c", "1/3", "2/3", 0.25], ["Hf", "2d", "2/3", "1/3", 0.25], ["Cl", "12i", 0.0323, 0.3658, 0.6289]], "relaxed_in": "r²SCAN+rVV10", "starting_structure": "a calculated one from the Alexandria database"}, "values": {"r²SCAN_gap_without_the_coupling_eV": 3.31, "r²SCAN_gap_with_the_coupling_eV": 3.23, "valence_top_at": "Γ", "conduction_bottom_at": "near k = (0.52, −0.04, 0.33)", "valence_spin_splitting_meV": 0, "valence_spin_splitting_coefficient_α_eV_Å": 0, "conduction_spin_splitting_meV": 0, "conduction_spin_splitting_coefficient_α_eV_Å": 0}, "ground_state": {"method": "r²SCAN+rVV10", "program": "dft", "energy_above_hull_meV_per_atom": 11, "magnetic_order": "none"}, "notes_on_the_results": {"notes": ["Without the coupling, neither edge is a threefold level that lies clear of the other bands, so no split-off energy is given."]}, "run_times": {"this_property": ["r²SCAN single point, 2 runs (18 atoms): 13 s (32 k-points) and 29 s (144 k-points) on 4 vCPUs (Intel Xeon).", "r²SCAN single point with band energies (18 atoms, 32 k-points, bands at 30 k-points): 9 s on 16 vCPUs (Intel Xeon).", "r²SCAN single point with band energies (18 atoms, 32 k-points, bands at 20 k-points): 29 s on 4 vCPUs (Intel Xeon).", "r²SCAN+SOC single point with band energies (18 atoms, 32 k-points, with a search for the band edges over many further k-points): 19 s on 16 vCPUs (Intel Xeon).", "Together these used 12 vCPU-minutes."]}}